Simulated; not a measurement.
{"formula": "Y4Rh9Si5", "space_group": "R-3m", "property": "shifts of the vibrations at Γ with pressure", "method": {"name": "harmonic modes at Γ, from force constants by perturbation theory in r²SCAN, in cells with 2% less and more volume, with the shape and atoms relaxed", "program": "The DFT code, with our own scripts for the modes and their slopes", "known_error": "In our only test on a metal, Sb, the slope was nearly twice the measured one, while in 14 insulators without moments, half of 62 measured slopes, all under 10 cm⁻¹ per GPa, were met within 0.4."}, "notes": ["A Grüneisen parameter is −d ln ν/d ln V, and a slope is that times the frequency over the bulk modulus, both at zero pressure and 0 K.", "A line whose frequency is imaginary or zero is given no shift.", "In our tests, two codes' Grüneisen parameters differed by up to 0.15 for lines above 170 cm⁻¹, and mostly by up to 0.4 for those from 90 to 150, and none under 90 was compared. For a line near 90 cm⁻¹ that pressure softens fast, they were −5.9 and −4.4.", "In our tests on 20 non-magnetic metals in r²SCAN, 1.5 times the k-points along each axis changed the highest line's Grüneisen parameter by 3% or less in 18, and by 10 and 14% in the other two.", "A negative frequency is an imaginary one.", "The k-points can move a metal's low modes far: in our tests a denser mesh raised one by half in one metal, and made a large imaginary one real in another.", "Wavevectors q are in the reciprocal axes of the conventional cell."], "caution": "Some of these results are doubtful; see the notes after them.", "values": {"highest_mode_slope_cm-1_per_GPa": 4.0, "highest_mode_gruneisen_parameter": 1.51, "least_gruneisen_parameter_of_modes_from_50_cm-1": 0.1, "modes": [{"frequency_cm-1": -12, "symmetry": "Eu", "allowed_in": "infrared", "gruneisen_parameter": null, "slope_cm-1_per_GPa": null, "kinetic_energy_and_motion": "Rh 76%, Si 24%"}, {"frequency_cm-1": 70, "symmetry": "Eg", "allowed_in": "Raman", "gruneisen_parameter": 1.9, "slope_cm-1_per_GPa": 0.8, "kinetic_energy_and_motion": "Rh 84%"}, {"frequency_cm-1": 75, "symmetry": "Eu", "allowed_in": "infrared", "gruneisen_parameter": 1.7, "slope_cm-1_per_GPa": 0.7, "kinetic_energy_and_motion": "Rh 67%, Y 30%"}, {"frequency_cm-1": 83, "symmetry": "A1u", "allowed_in": "neither Raman nor infrared", "gruneisen_parameter": 0.7, "slope_cm-1_per_GPa": 0.3, "kinetic_energy_and_motion": "Rh 100%"}, {"frequency_cm-1": 83, "symmetry": "A2g", "allowed_in": "neither Raman nor infrared", "gruneisen_parameter": 0.7, "slope_cm-1_per_GPa": 0.4, "kinetic_energy_and_motion": "Rh 100%"}, {"frequency_cm-1": 87, "symmetry": "A1u", "allowed_in": "neither Raman nor infrared", "gruneisen_parameter": 0.1, "slope_cm-1_per_GPa": 0.1, "kinetic_energy_and_motion": "Rh 100%"}, {"frequency_cm-1": 95, "symmetry": "A2u", "allowed_in": "infrared", "gruneisen_parameter": 2.2, "slope_cm-1_per_GPa": 1.2, "kinetic_energy_and_motion": "Y 79%, Rh 17%"}, {"frequency_cm-1": 102, "symmetry": "Eg", "allowed_in": "Raman", "gruneisen_parameter": 3.2, "slope_cm-1_per_GPa": 1.9, "kinetic_energy_and_motion": "Y 85%"}, {"frequency_cm-1": 102, "symmetry": "Eu", "allowed_in": "infrared", "gruneisen_parameter": 3.4, "slope_cm-1_per_GPa": 2.0, "kinetic_energy_and_motion": "Y 64%, Rh 33%"}, {"frequency_cm-1": 112, "symmetry": "Eg", "allowed_in": "Raman", "gruneisen_parameter": 1.8, "slope_cm-1_per_GPa": 1.1, "kinetic_energy_and_motion": "Rh 92%"}, {"frequency_cm-1": 113, "symmetry": "Eu", "allowed_in": "infrared", "gruneisen_parameter": 3.5, "slope_cm-1_per_GPa": 2.2, "kinetic_energy_and_motion": "Y 66%, Rh 32%"}, {"frequency_cm-1": 129, "symmetry": "A1g", "allowed_in": "Raman", "gruneisen_parameter": 1.6, "slope_cm-1_per_GPa": 1.2, "kinetic_energy_and_motion": "Y 82%, Rh 17%"}, {"frequency_cm-1": 130, "symmetry": "Eu", "allowed_in": "infrared", "gruneisen_parameter": 2.1, "slope_cm-1_per_GPa": 1.6, "kinetic_energy_and_motion": "Rh 97%"}, {"frequency_cm-1": 145, "symmetry": "A1g", "allowed_in": "Raman", "gruneisen_parameter": 1.9, "slope_cm-1_per_GPa": 1.5, "kinetic_energy_and_motion": "Rh 79%, Y 19%"}, {"frequency_cm-1": 153, "symmetry": "A2u", "allowed_in": "infrared", "gruneisen_parameter": 1.6, "slope_cm-1_per_GPa": 1.4, "kinetic_energy_and_motion": "Rh 73%, Y 26%"}, {"frequency_cm-1": 161, "symmetry": "Eg", "allowed_in": "Raman", "gruneisen_parameter": 1.8, "slope_cm-1_per_GPa": 1.7, "kinetic_energy_and_motion": "Y 93%"}, {"frequency_cm-1": 177, "symmetry": "A2u", "allowed_in": "infrared", "gruneisen_parameter": 1.72, "slope_cm-1_per_GPa": 1.7, "kinetic_energy_and_motion": "Y 63%, Rh 32%"}, {"frequency_cm-1": 185, "symmetry": "A1g", "allowed_in": "Raman", "gruneisen_parameter": 1.13, "slope_cm-1_per_GPa": 1.2, "kinetic_energy_and_motion": "Y 99%"}, {"frequency_cm-1": 198, "symmetry": "Eu", "allowed_in": "infrared", "gruneisen_parameter": 1.68, "slope_cm-1_per_GPa": 1.9, "kinetic_energy_and_motion": "Rh 72%, Si 23%"}, {"frequency_cm-1": 205, "symmetry": "Eg", "allowed_in": "Raman", "gruneisen_parameter": 2.0, "slope_cm-1_per_GPa": 2.4, "kinetic_energy_and_motion": "Rh 86%"}, {"frequency_cm-1": 211, "symmetry": "A2u", "allowed_in": "infrared", "gruneisen_parameter": 2.22, "slope_cm-1_per_GPa": 2.7, "kinetic_energy_and_motion": "Rh 66%, Si 27%"}, {"frequency_cm-1": 229, "symmetry": "Eu", "allowed_in": "infrared", "gruneisen_parameter": 1.83, "slope_cm-1_per_GPa": 2.4, "kinetic_energy_and_motion": "Rh 88%"}, {"frequency_cm-1": 235, "symmetry": "Eu", "allowed_in": "infrared", "gruneisen_parameter": 2.77, "slope_cm-1_per_GPa": 3.7, "kinetic_energy_and_motion": "Si 72%, Rh 24%; stretches Rh–Si"}, {"frequency_cm-1": 252, "symmetry": "A1g", "allowed_in": "Raman", "gruneisen_parameter": 2.22, "slope_cm-1_per_GPa": 3.2, "kinetic_energy_and_motion": "Rh 87%"}, {"frequency_cm-1": 283, "symmetry": "A2u", "allowed_in": "infrared", "gruneisen_parameter": 2.04, "slope_cm-1_per_GPa": 3.3, "kinetic_energy_and_motion": "Rh 93%"}, {"frequency_cm-1": 287, "symmetry": "Eu", "allowed_in": "infrared", "gruneisen_parameter": 1.77, "slope_cm-1_per_GPa": 2.9, "kinetic_energy_and_motion": "Si 70%, Rh 27%; stretches Rh–Si"}, {"frequency_cm-1": 295, "symmetry": "Eg", "allowed_in": "Raman", "gruneisen_parameter": 1.44, "slope_cm-1_per_GPa": 2.4, "kinetic_energy_and_motion": "Si 83%; stretches Rh–Si"}, {"frequency_cm-1": 306, "symmetry": "Eu", "allowed_in": "infrared", "gruneisen_parameter": 1.55, "slope_cm-1_per_GPa": 2.7, "kinetic_energy_and_motion": "Si 82%, Rh 18%; stretches Rh–Si"}, {"frequency_cm-1": 322, "symmetry": "Eg", "allowed_in": "Raman", "gruneisen_parameter": 1.23, "slope_cm-1_per_GPa": 2.3, "kinetic_energy_and_motion": "Si 93%; stretches Rh–Si"}, {"frequency_cm-1": 344, "symmetry": "A2u", "allowed_in": "infrared", "gruneisen_parameter": 2.93, "slope_cm-1_per_GPa": 5.8, "kinetic_energy_and_motion": "Si 82%, Rh 18%; stretches Rh–Si"}, {"frequency_cm-1": 413, "symmetry": "A2u", "allowed_in": "infrared", "gruneisen_parameter": 1.84, "slope_cm-1_per_GPa": 4.3, "kinetic_energy_and_motion": "Si 90%; stretches Rh–Si"}, {"frequency_cm-1": 421, "symmetry": "A2u", "allowed_in": "infrared", "gruneisen_parameter": 1.93, "slope_cm-1_per_GPa": 4.7, "kinetic_energy_and_motion": "Si 75%, Rh 25%; stretches Rh–Si"}, {"frequency_cm-1": 427, "symmetry": "A1g", "allowed_in": "Raman", "gruneisen_parameter": 1.69, "slope_cm-1_per_GPa": 4.1, "kinetic_energy_and_motion": "Si 88%; stretches Rh–Si"}, {"frequency_cm-1": 459, "symmetry": "A1g", "allowed_in": "Raman", "gruneisen_parameter": 1.51, "slope_cm-1_per_GPa": 4.0, "kinetic_energy_and_motion": "Si 97%; stretches Rh–Si"}], "bulk_modulus_GPa": 175, "percent_change_of_axes_for_1_percent_of_volume": {"a": 0.37, "c": 0.26}}, "structure": {"cell": {"a": 5.507, "c": 33.471}, "sites": [["Y", "6c", 0, 0, 0.3512], ["Y", "6c", 0, 0, 0.4489], ["Rh", "9d", 0.5, 0, 0.5], ["Rh", "18h", 0.1663, 0.8337, 0.9414], ["Si", "3a", 0, 0, 0], ["Si", "6c", 0, 0, 0.1118], ["Si", "6c", 0, 0, 0.2216]], "relaxed_in": "r²SCAN", "starting_structure": "a calculated one from the Materials Project"}, "ground_state": {"method": "r²SCAN", "program": "dft", "energy_above_hull_meV_per_atom": 27, "magnetic_order": "none"}, "notes_on_the_results": {"notes": ["If it's really a metal, free electrons largely hide the infrared lines.", "The lowest frequency is too near zero to tell whether the crystal would distort, since for such a vibration a real one under 39 cm⁻¹ can't be told from an imaginary one.", "Its harmonic spectrum, by frozen waves, has a mode of 53i cm⁻¹ at q = (1/2, 0, 1/2), so the crystal may distort at 0 K, and all of this is for the undistorted structure."]}, "run_times": {"this_property": ["r²SCAN relaxation in a fixed cell, 5 runs (18 atoms, 392 k-points): from 10 s (2 steps) to 22 s (3 steps) on 16 vCPUs (AMD EPYC), summing to 85 s.", "r²SCAN DFPT Γ-point phonons with their ground state, 3 runs (18 atoms, 392 k-points): 80 min to 2.0 h each on 16 vCPUs (AMD EPYC), summing to 5.2 h.", "Together these used 84 vCPU-hours."]}}